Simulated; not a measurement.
{"material": "amorphous Ge₅Se₉₅", "nominal_atomic_percent": {"Ge": 5.0, "Se": 95.0}, "how_its_cells_were_made": "A learned potential (a NEP) cooled 6 melts of about 100 atoms (starting temperature 1200 K) at 0.7 K/ps, under 0.3 GPa, and another, PET-MAD, annealed them. VASP, in r²SCAN+rVV10 without spin, then relaxed each glass's atoms and volume at 0 K. The melts were cooled under a load, which was chosen to bring six trial glasses near their measured densities. So fast a quench leaves more disorder than a real glass has, and the composition may really crystallise or unmix.", "cell": "Number 6 of 6. One cell's values scatter about the glass's.", "atoms_in_the_cell": {"Ge": 5, "Se": 95}, "structure": {"method": "A learned potential's quench, last relaxed in r²SCAN+rVV10 by our DFT code.", "cubic_cell_side_angstrom": 14.668, "positions_angstrom": {"Ge": [[14.61, 9.22, 4.48], [5.05, 3.76, 5.61], [5.28, 6.33, 3.17], [11.35, 8.76, 4.55], [2.92, 8.25, 4.73]], "Se": [[7.91, 1.92, 12.35], [11.67, 12.04, 9.33], [5.07, 3.51, 7.96], [7.67, 9.96, 10.48], [0.96, 7.13, 3.96], [0.56, 10.92, 8.45], [12.17, 0.14, 2.72], [10.84, 6.15, 7.27], [6.14, 8.92, 8.95], [8.77, 14.32, 8.99], [2.53, 3.24, 12.17], [4.75, 12.04, 11.1], [7.01, 6.07, 1.54], [9.06, 0.8, 1.17], [2.85, 2.73, 8.13], [0.55, 0.42, 13.81], [7.74, 13.49, 13.28], [1.12, 10.97, 10.72], [6.53, 11.43, 1.57], [14.16, 8.31, 11.43], [11.44, 2.64, 9.72], [14.08, 1.73, 7.25], [4.25, 8.97, 14.09], [1.45, 6.86, 11.34], [14.05, 3.99, 7.52], [5.94, 12.14, 14.05], [3.43, 4.84, 2.78], [8.27, 10.54, 4.5], [11.53, 7.32, 1.25], [6.65, 13.34, 2.91], [11.6, 5.82, 11.35], [2.53, 13.83, 6.85], [9.2, 14.37, 6.67], [9.72, 9.08, 9.82], [9.1, 8.44, 5.25], [1.75, 1.01, 4.23], [13.27, 13.78, 4.52], [3.06, 0.46, 8.72], [8.68, 2.75, 2.4], [7.94, 3.9, 11.1], [11.42, 10.71, 3.2], [12.34, 4.89, 6.08], [7.87, 8.28, 1.54], [0.94, 1.56, 11.78], [8.98, 4.67, 7.78], [7.95, 5.69, 12.57], [1.73, 8.02, 7.83], [0.79, 13.54, 3.79], [10.82, 4.14, 14.06], [10.51, 11.55, 14.45], [8.86, 3.39, 5.86], [10.28, 5.28, 1.27], [6.46, 0.1, 9.04], [11.94, 2.39, 3.3], [0.97, 10.24, 14.01], [13.67, 10.32, 2.55], [3.82, 7.52, 6.82], [11.81, 9.91, 13.6], [1.74, 1.94, 2.08], [13.57, 12.57, 8.1], [0.88, 8.33, 0.74], [8.96, 13.84, 2.85], [9.45, 12.22, 12.38], [12.86, 3.86, 11.27], [10.43, 1.65, 6.3], [10.39, 10.47, 8.06], [2.72, 7.13, 14.59], [5.82, 1.9, 13.44], [4.72, 5.96, 10.87], [13.46, 3.68, 2.01], [12.7, 7.34, 9.91], [12.29, 6.87, 3.45], [4.48, 2.14, 11.47], [3.08, 10.73, 0.34], [5.5, 12.63, 8.95], [3.61, 1.04, 1.02], [13.01, 9.14, 6.23], [4.73, 8.62, 3.25], [8.11, 8.88, 13.94], [13.08, 3.24, 14.45], [4.43, 8.26, 10.37], [5.01, 11.23, 5.9], [7.28, 11.33, 6.53], [1.94, 10.39, 5.06], [2.81, 4.27, 4.98], [6.36, 5.69, 5.21], [2.54, 14.03, 14.33], [5.69, 1.85, 4.32], [6.33, 2.93, 2.34], [5.6, 5.9, 13.02], [2.53, 12.81, 11.14], [4.35, 13.45, 5.4], [10.16, 8.06, 13.24], [1.32, 6.11, 9.15], [12.79, 0.9, 9.21]]}}, "density": {"method": "The volume that VASP's r²SCAN+rVV10 gave after the learned potential's quench.", "known_error": "It was about 4% under the measured density in 32 chalcogenide glasses and films.", "g_per_cm3": 4.14}, "thermal_conductivity": {"method": "Calculated by the harmonic theory of Allen and Feldman, in r²SCAN+rVV10 without spin, by our plane-wave PAW DFT code. That relaxed the cell's atoms again at its volume, to 0.003 eV/Å, and found its force constants by perturbation theory, at 300 eV and Γ. They were interpolated to 4×4×4 wavevectors, with the long-ranged forces of the Born charges. A mode's diffusivity sums its couplings to the others by the heat flux, and we gave that sum's delta function a Gaussian's standard deviation of 0.35 meV, which is four spacings of the lower half of the modes. The modes have Bose–Einstein statistics, and the structure is frozen at every temperature. Anharmonicity, the long free paths of sound waves, any electrons' heat and a film's interfaces are left out.", "known_error": "It usually reads low, and it failed its check on changes. For about 35 chalcogenide glasses and films at room temperature, it gave a median of about 0.75 of the measured value, and 0.6 to 1.15 for eight in ten. Most bulk selenides read about 0.7, as did Ge₂Sb₂Te₅, the best-measured film, while one laboratory's films and two Te-rich glasses mostly read high. It followed the changes among bulk Ge–Ga–Se glasses, but among like tellurides it did worse than assuming none. Other temperatures are unchecked, and many such glasses soften or crystallise below 600 K.", "at_300_k_w_per_m_k": 0.133, "along_x_y_and_z_at_300_k_w_per_m_k": [0.154, 0.129, 0.117], "by_temperature_w_per_m_k": {"100 K": 0.123, "150 K": 0.129, "200 K": 0.131, "250 K": 0.133, "300 K": 0.133, "400 K": 0.134, "500 K": 0.135, "600 K": 0.135}}, "dielectric_response": {"method": "Perturbation theory in r²SCAN+rVV10 by our DFT code, on one shifted k-point, with the ions' part from the harmonic modes at Γ. One soft mode can dominate that part in a cell.", "known_error": "These weren't checked against measurements, and defect levels in a quenched cell's gap can inflate them. In 99 chalcogenide cells the electronic constant was a median 6% above that of a method in VASP, and the static one 9%.", "electronic_dielectric_constant": 6.88, "static_dielectric_constant": 8.1, "mean_born_charges_e": {"Ge": 2.31, "Se": -0.12}}, "run_times": ["r²SCAN+rVV10 relaxation, perturbation theory with a field and Allen–Feldman sums in our DFT code (100 atoms): 1,450 s on 16 vCPUs (AMD EPYC)."]}